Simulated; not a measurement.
{"property": "capture of carriers at a defect's level", "host": "wurtzite ZnO", "formula": "ZnO", "space_group": "P6_3mc", "defect": "a vacancy of O", "symbol": "v_O", "level": "(+2/+1)", "series": ["Capture at the levels of v_O in wurtzite ZnO", "Capture at the (+2/+1) level of v_O in wurtzite ZnO, alone and with a neighbouring defect", "Capture at the (+2/+1) level of defects on a site of O in wurtzite ZnO", "Capture at the (+2/+1) level of a vacancy on an anion's site, in several hosts"], "method": "Every value is calculated by DFT, and not measured, in our plane-wave PAW DFT code. Each is under its method's name: the screened hybrid HSE06; DD-r²SCAN, which is r²SCAN with a share of 1/ε∞ = 0.229 of unscreened exact exchange; the middle-range hybrid HISS; or plain r²SCAN, whose gap is too narrow. The cell has 140 sites, on r²SCAN's lattice, with one mean-value k-point and smooth cutoffs centred on 510 eV (HSE06 and HISS) and 540 eV (DD-r²SCAN and r²SCAN). Each charge's start came from a search of many sites, shapes and spins in r²SCAN and HSE06, on an earlier build. HSE06 relaxed those starts. To find two states that a downhill path joins, one charge's structure is then given the other charge and relaxed. Each method relaxed both states at those spins, and followed each along the line through the minima, with closed shells kept unpolarised. Lower electronic states were searched for at both minima's structures, and not at the other points. The points take a looser SCF tolerance than the default, which moved a test's energy by under 0.2 meV. Where the carrier leaves its orbital on the defect, the difference of the two curves is extended as a straight line. Levels have Kumagai and Oba's correction (Phys. Rev. B 89, 195205), and count from that method's own band edges. The ions beyond the cell are added, as a second vibration that a point charge displaces, to the relaxation energies, Huang–Rhys factors, light, barriers and cross-sections. Cross-sections follow Alkauskas, Yan and Van de Walle (Phys. Rev. B 90, 075202), on each method's anharmonic curves. All take HSE06's electron–phonon coupling with the bands within 26 meV of the edge, uncorrected for the cell's charge, and a point charge's Sommerfeld factor at HSE06's harmonic mean mass. That analysis is by our own code. There is no spin–orbit coupling, dispersion term, vibrational entropy or narrowing of the gap by vibrations.", "lab_check": {"result": "This kind missed most of the marks that were set before it was compared with measurements. Only its levels passed. The figures are HSE06's, mostly for Si, Ge and GaN, and no gate oxide or silicon nitride was checked.", "levels": "Passed in HSE06 and DD-r²SCAN, and missed in the other two. 55 of 57 were found, and missed by 0.13 eV on average (10% of the gap), and by up to 0.67. DD-r²SCAN's missed by 0.13, HISS's by 0.18 and r²SCAN's by 0.28. Differences within a host missed by 0.14 eV, which is 90% of their mean size, though those over 0.2 eV had the right sign in 93% of pairs. The only three in oxides (Ga₂O₃ and ZnO) were all about 0.4 eV too shallow (34 to 71% of their depth). HSE06's gaps of GaN and AlN are 8% too narrow, and the other hybrids' 5 to 16% too wide. Oxides' gaps may be further off.", "relaxation_energies": "Missed. 20 were too large by 0.17 eV on average (53% of the measured mean), as an offset and not a factor, and the other hybrids' were larger still. In GaN about 0.07 eV of that comes from how the measured ones are defined. Changes within a host were good to 28%, and those over 0.1 eV had the right sign in 96% of pairs. Ten phonon energies were 37% too low, largely as they leave out the ions beyond the cell.", "light": "Missed. All 16 energies were too low, by 0.45 eV on average (17%; DD-r²SCAN's missed by 12% and HISS's by 11%) and by up to 1.3 in ZnO, though changes over 0.2 eV within a host all had the right sign. Ten widths in GaN were within 11% on average, but their order was unreliable.", "cross_sections": "Missed badly. 30 of 44 got a value. The 16 that release under three times their relaxation energy were off by a median factor of 10, and by up to 10⁵. The other 14 were off by a median factor of about 6,000, and by up to 10¹⁰ or more, nearly all too low, as were all 7 at attractive centres.", "barriers": "Missed. The cross-sections' own had a value for only 11, which missed by 0.02 eV on average, or as much as their size. Of the 16 classical barriers on the curves, 8 were under 0.1 eV, and the rest were 0.12 to 2.3 eV. So a high barrier or a small cross-section here doesn't show that the real capture is slow."}, "known_error": "A random sample, of 69 levels of 25 defects, was repeated in HSE06 in a cell about twice as large, at one k-point. In gaps over 2 eV the levels moved by 0.3% of the gap on average, the relaxation energies by 1.5% of their mean and the barriers by 5% of theirs. In narrower gaps those were 1.3%, 7% and 27%, the last mostly in a few cases. Cross-sections typically moved under twofold, but at worst by over 10⁵ (in Ge). By the later, fuller set of those repeats, about one in nine distances between the minima, and one in seven Huang–Rhys factors, moved by 10% or more. Searching 26 crossings in all coordinates changed their barriers by about 20% of their mean, and lowered 5 by over 0.1 eV. In a small cell, VASP's HSE06 repeated 172 sums of the two relaxation energies to 0.3% of their mean in the wider gaps, and to 0.5% in the narrower. In one more it ended in another electronic state, and was 55% higher. A barrier that rests on an extended curve is rough. Searching 61 defects again, with three times the random moves, found a lower state at 7 of their 183 stable charges (4%).", "definitions": "Q is the mass-weighted distance along the straight line from the higher charge's minimum (x = 0) to the lower's (x = 1). A charge's relaxation energy is its energy at the other's structure above its own minimum. Its phonon energy is from the cell's curvature along Q about that minimum, and its Huang–Rhys factor counts the phonons in its relaxation. A barrier on the curves is the least classical energy at which the two states meet, with the carrier at its band's edge. Tunnelling or a crossing off the line can make a real activation energy far lower, and a repulsive centre's field adds to it. Marcus's is (released − λ)²/4λ, for the mean relaxation energy λ, where the two are within twofold. A capture is inverted if it releases more than the final charge's relaxation energy. Light's energies are vertical ones, between the level and that band's edge. They're given where they lie in the gap and both charges keep the carrier on the defect, and don't show that it glows. A width is at half height, for a Gaussian. It takes one vibration along the line for all those in the cell, and so is narrower than they would give wherever soft and stiff ones both take part. A cross-section is for direct capture by many phonons alone, into one final structure, and is the coefficient over √(3kT/m), with the density-of-states mass. It leaves out capture through excited or hydrogen-like states, other vibrations, Auger capture and light, so a real one can be far larger. The carrier is taken to be in its band, though many oxides trap holes by themselves. A host's atom between the sites, with an empty site beside it, has sometimes just swung aside by about 1 Å, with its bonds whole. A small v is a vacancy.", "band_gap_eV": {"HSE06": 2.54, "DD-r²SCAN": 3.35, "HISS": 3.46, "r²SCAN": 1.26}, "level_above_valence_band_eV": {"HSE06": 1.91, "DD-r²SCAN": 2.4, "HISS": 2.55, "r²SCAN": 0.97}, "distance_between_the_minima_u½Å": {"HSE06": 6.24, "DD-r²SCAN": 6.12, "HISS": 5.93, "r²SCAN": 6.65}, "longest_move_of_an_atom_Å": {"HSE06": 0.38, "DD-r²SCAN": 0.37, "HISS": 0.36, "r²SCAN": 0.4}, "part_of_each_relaxation_energy_from_ions_beyond_the_cell_eV": 0.21, "states": [{"charge": 2, "net_spin_μB": 0, "structure_in_HSE06": "A 4-fold site of O is empty.", "relaxation_energy_eV": {"HSE06": 1.23, "DD-r²SCAN": 1.25, "HISS": 1.32, "r²SCAN": 1.1}, "phonon_energy_meV": {"HSE06": 14, "DD-r²SCAN": 15, "HISS": 16, "r²SCAN": 13}, "Huang_Rhys_factor": {"HSE06": 74.0, "DD-r²SCAN": 74.0, "HISS": 74.0, "r²SCAN": 70.0}}, {"charge": 1, "net_spin_μB": 1, "structure_in_HSE06": "A 4-fold site of O is empty.", "relaxation_is_a_rough_one_from_an_extended_curve_in": "HSE06, DD-r²SCAN, HISS and r²SCAN", "relaxation_energy_eV": {"HSE06": 1.05, "DD-r²SCAN": 1.09, "HISS": 1.01, "r²SCAN": 0.87}, "phonon_energy_meV": {"HSE06": 15, "DD-r²SCAN": 16, "HISS": 17, "r²SCAN": 13}, "Huang_Rhys_factor": {"HSE06": 58.0, "DD-r²SCAN": 59.0, "HISS": 51.0, "r²SCAN": 54.0}}], "electron_capture": {"reaction": "v_O(+2) + e⁻ → v_O(+1)", "centre": "attractive", "energy_released_eV": {"HSE06": 0.63, "DD-r²SCAN": 0.95, "HISS": 0.91, "r²SCAN": 0.29}, "barrier_rests_on_an_extended_curve_in": "HSE06, DD-r²SCAN, HISS and r²SCAN", "barrier_on_the_curves_eV": {"HSE06": 0.04, "DD-r²SCAN": 0.0, "HISS": 0.0, "r²SCAN": 0.11}, "Marcus's_barrier_eV": {"HSE06": 0.06, "DD-r²SCAN": 0.01, "HISS": 0.01, "r²SCAN": 0.12}, "absorbed_light_that_frees_the_carrier_eV": {"HSE06": 1.86, "DD-r²SCAN": 2.2, "HISS": 2.23}, "doubts_on_the_cross_section": "A value over 1.7e-13 cm² passes what s-wave scattering allows at 300 K, so it only shows that the capture is very fast.", "direct_multiphonon_cross_section_at_300_K_cm²": {"HSE06": 2.3e-12, "DD-r²SCAN": 1.1e-11, "HISS": 1.3e-11, "r²SCAN": 2e-13}, "its_range_among_the_hybrids_in_decades": 0.8, "in_HSE06": {"coupling_eV_per_u½Å": 0.14, "coupling_taken_at": "v_O(+1)", "Sommerfeld_factor_at_300_K": 18.0, "coefficient_at_300_K_cm³_per_s": 5.4e-05, "cross_section_cm²": {"150 K": 2.3e-12, "450 K": 2e-12}, "its_activation_energy_near_300_K_eV": -0.01}}, "hole_capture": {"reaction": "v_O(+1) + h⁺ → v_O(+2)", "centre": "repulsive", "energy_released_eV": {"HSE06": 1.91, "DD-r²SCAN": 2.4, "HISS": 2.55, "r²SCAN": 0.97}, "barrier_on_the_curves_eV": {"HSE06": 0.11, "DD-r²SCAN": 0.29, "HISS": 0.31, "r²SCAN": 0.0}, "Marcus's_barrier_eV": {"HSE06": 0.13, "DD-r²SCAN": 0.32, "HISS": 0.41, "r²SCAN": 0.0}, "emitted_light_eV": {"HSE06": 0.68, "DD-r²SCAN": 1.15, "HISS": 1.23}, "its_width_at_0_K_eV": {"HSE06": 0.41, "DD-r²SCAN": 0.42, "HISS": 0.43}, "doubts_on_the_cross_section": "The coupling along the line is very weak, as it is where symmetry forbids it, so other vibrations, or a band just past the edge, may carry the capture.", "direct_multiphonon_cross_section_at_300_K_cm²": {"HSE06": 2.2e-23, "DD-r²SCAN": "under 1e-24", "HISS": "under 1e-24"}, "in_HSE06": {"coupling_eV_per_u½Å": 0.0003, "coupling_taken_at": "v_O(+1)", "Sommerfeld_factor_at_300_K": 0.0015, "coefficient_at_300_K_cm³_per_s": 1.9e-16, "cross_section_cm²": {"150 K": "under 1e-24", "450 K": 1.3e-22}, "its_activation_energy_near_300_K_eV": 0.13}}, "agreement_between_methods": {"the_level_lies": {"in the gap's upper half": "HSE06, DD-r²SCAN, HISS and r²SCAN"}, "the_lower_barrier_on_the_curves_is": {"the electron's": "HSE06, DD-r²SCAN and HISS", "the hole's": "r²SCAN"}, "the_electron's_capture_is": {"not inverted": "HSE06, DD-r²SCAN, HISS and r²SCAN"}, "the_hole's_capture_is": {"inverted": "HSE06, DD-r²SCAN and HISS", "not inverted": "r²SCAN"}, "range_of_λ_among_the_hybrids_as_percent_of_its_mean": 3}, "atoms_in_HSE06": {"orbital_that_takes_the_carrier": "By Löwdin's projections at x = 0.5 and one k-point, which can make like atoms differ, it has 14% on Zn1 (mostly s), 14% on Zn2 (mostly s), 14% on Zn3 (mostly s) and 11% on Zn4 (mostly s), and 10% on the half of the atoms that is furthest from the defect.", "bonds_and_near_distances_that_change_most_Å_from_+2_to_+1": ["Zn2–Zn4 4.025 → 3.423", "Zn4–Zn3 4.025 → 3.424", "Zn1–Zn2 3.997 → 3.399", "Zn1–O4 1.882 → 1.927", "Zn2–O5 1.882 → 1.927", "Zn1–O3 1.882 → 1.927", "Zn3–O6 1.882 → 1.927", "Zn3–O2 1.882 → 1.927", "Zn2–O1 1.882 → 1.927"], "shortest_distances_between_a_vacancy's_neighbours_Å": ["Zn–Zn 3.99 → 3.40 (3.24 in the perfect crystal)", "Zn–Zn 4.00 → 3.40 (3.24 in the perfect crystal)", "Zn–Zn 4.00 → 3.40 (3.24 in the perfect crystal)", "Zn–Zn 4.02 → 3.42 (3.21 in the perfect crystal)", "Zn–Zn 4.02 → 3.42 (3.21 in the perfect crystal)", "Zn–Zn 4.03 → 3.42 (3.21 in the perfect crystal)"], "columns": "atom | place at x = 0, in Å from the defect's middle | move to x = 1, in Å | moments at x = 0 and 1, in μB | Bader charges likewise", "nearest_atoms": ["Zn1 | 0.00 -2.31 0.76 | 0.00 0.35 -0.10 | 0.00 0.15 | 1.25 1.10", "Zn2 | -1.99 1.16 0.77 | 0.29 -0.17 -0.11 | 0.00 0.15 | 1.25 1.10", "Zn3 | 1.99 1.16 0.77 | -0.29 -0.17 -0.11 | 0.00 0.15 | 1.25 1.10", "Zn4 | 0.00 0.00 -2.53 | 0.00 0.00 0.38 | 0.00 0.13 | 1.27 1.15", "O1 | -3.24 -0.01 -0.01 | 0.02 0.01 0.01 | 0.00 0.02 | -1.29 -1.30", "O2 | 3.24 -0.01 -0.01 | -0.02 0.01 0.01 | 0.00 0.02 | -1.29 -1.30", "O3 | -1.64 -2.81 -0.02 | 0.03 0.03 0.01 | 0.00 0.02 | -1.29 -1.30", "O4 | 1.64 -2.81 -0.02 | -0.03 0.03 0.01 | 0.00 0.02 | -1.29 -1.30", "O5 | -1.61 2.83 -0.01 | 0.01 -0.04 0.01 | 0.00 0.02 | -1.29 -1.30", "O6 | 1.61 2.83 -0.01 | -0.01 -0.04 0.01 | 0.00 0.02 | -1.29 -1.30"]}, "curves_in_HSE06": {"columns": "x | Q in u½Å | the cell's energy in eV above its own minimum, of v_O(+2) | of v_O(+1). Brackets mark a point that the curve leaves out, as one charge's electrons are changing their state there or before it, and a dash one that wasn't obtained.", "points": ["-1.56 | -9.75 | 2.669 | (3.289)", "-1.19 | -7.42 | 1.433 | (2.084)", "-0.79 | -4.93 | 0.608 | (1.279)", "-0.38 | -2.36 | 0.137 | (0.797)", "0.00 | 0.00 | 0.000 | (0.559)", "0.25 | 1.56 | 0.061 | (0.403)", "0.50 | 3.12 | 0.249 | 0.217", "0.75 | 4.68 | 0.568 | 0.062", "1.00 | 6.24 | 1.022 | 0.000", "1.39 | 8.65 | 1.983 | 0.181", "1.69 | 10.57 | 2.923 | 0.619", "2.02 | 12.63 | (3.985) | 1.407", "2.37 | 14.80 | – | 2.415"]}, "repeats": {"HSE06_in_72_sites_at_one_k_point": {"note": "A relaxation energy is a rough one, from an extended curve.", "level_above_valence_band_eV": 1.88, "distance_u½Å": 5.66, "relaxation_energies_eV": [1.19, 1.04], "barriers_eV": {"electron": 0.04, "hole": 0.1}}, "HSE06_in_280_sites_at_one_k_point": {"note": "A relaxation energy is a rough one, from an extended curve.", "level_above_valence_band_eV": 1.9, "distance_u½Å": 6.4, "relaxation_energies_eV": [1.24, 1.02], "barriers_eV": {"electron": 0.04, "hole": 0.1}, "cross_sections_at_300_K_cm²": {"electron": 3.7e-12, "hole": 1.8e-23}}}, "host_crystal": {"primitive_cell_Å": ["3.2354 0.0000 0.0000", "-1.6177 2.8020 0.0000", "0.0000 0.0000 5.2115"], "supercell_matrix": [[2, 4, -1], [1, -3, -1], [-4, -3, -1]], "nearest_image_Å": 12.4, "means_over_directions_in_r²SCAN": {"optical_permittivity": 4.36, "static_permittivity": 9.08, "mean_longitudinal_optical_phonon_meV": 70}, "masses_of_one_band_and_valley_in_HSE06": {"electron": {"density_of_states": 0.25, "harmonic_mean": 0.25}, "hole": {"density_of_states": 1.7, "harmonic_mean": 0.7}}}, "notes_on_the_results": {"notes_with_values_in_HSE06_unless_they_name_another_method": ["v_O(+1) is never the lowest charge (a negative U), by at least 0.27 eV: +2 and 0 are equal at 1.65 eV from the valence band's edge."]}, "run_times": ["HSE06 relaxation and search for lower electronic states in our DFT code, 3 runs (139 atoms): 16 to 32 s each on one H200.", "HSE06 in our DFT code: both charges' relaxations, the points of both curves, and the searches for lower electronic states, 3 runs (71 to 279 atoms): 108 to 395 s each on one H200.", "HSE06 relaxation of the perfect supercell, and band edges in the primitive cell, in our DFT code, 3 runs (72 to 280 atoms): 13 to 17 s each on one H200.", "HSE06 electron–phonon couplings with the band edges in our DFT code, 2 runs (139 to 279 atoms): 67 to 232 s each on one H200.", "DD-r²SCAN in our DFT code: both charges' relaxations, the points of both curves, and the searches for lower electronic states (139 atoms): 185 s on one H200.", "DD-r²SCAN relaxation of the perfect supercell, and band edges in the primitive cell, in our DFT code (140 atoms): 17 s on one H200.", "HISS in our DFT code: both charges' relaxations, the points of both curves, and the searches for lower electronic states (139 atoms): 215 s on one H200.", "HISS relaxation of the perfect supercell, and band edges in the primitive cell, in our DFT code (140 atoms): 26 s on one H200.", "r²SCAN in our DFT code: both charges' relaxations, the points of both curves, and the searches for lower electronic states (139 atoms): 395 s on 32 vCPUs (AMD EPYC).", "r²SCAN relaxation of the perfect supercell, and band edges in the primitive cell, in our DFT code (140 atoms): 12 s on 32 vCPUs (AMD EPYC).", "HSE06 search for the two states' crossing in all coordinates, in our DFT code, 2 runs (139 atoms): 168 to 372 s each on one H200.", "two points in the RPA on HSE06's orbitals in our DFT code, in the small cell, 2 runs (71 atoms): 107 to 178 s each on one H200."]}